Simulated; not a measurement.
{"formula": "AgPtO2", "space_group": "P2/m", "property": "band gap", "method": {"name": "HSE06, without phonons or spin–orbit coupling, but for the values that name the coupling", "program": "dft", "known_error": "We have no test on such crystals, and in our tests on nine compounds of Pd, Pt or Ir without moments, none an oxide, fluoride or chloride, HSE06 missed the measured gap by 0.3 eV on average, either way."}, "notes": ["HSE06's band edges were sought on its k-mesh, at points where the ground state's bands lie at or near their edges, and where its own levels pointed to a narrower gap. So a place that symmetry doesn't fix is usually taken from those bands, and is only rough.", "The change that spin–orbit coupling makes to the gap is from HSE06 made self-consistent with it.", "Coordinates of k are in the reciprocal axes of the conventional cell."], "caution": "The crystal's structure or ground state is in some doubt; see the notes after the results.", "values": {"band_gap_eV": 1.66, "gap_type": "indirect", "valence_top_at": "Γ", "conduction_bottom_at": "near k = (0.49, 0.3, 0.02)", "least_direct_gap_eV": 1.93, "least_direct_gap_at": "zone-boundary point k = (0.5, 0, −0.5)", "band_gap_with_spin_orbit_eV": 1.65, "least_direct_gap_with_spin_orbit_eV": 1.88}, "structure": {"cell": {"a": 6.244, "b": 3.091, "c": 6.358, "beta": 117.71}, "sites": [["Ag", "1a", 0, 0, 0], ["Ag", "1c", 0, 0, 0.5], ["Pt", "1d", 0.5, 0, 0], ["Pt", "1h", 0.5, 0.5, 0.5], ["O", "2m", 0.2666, 0, 0.3667], ["O", "2n", 0.4119, 0.5, 0.769]], "relaxed_in": "r²SCAN", "starting_structure": "a calculated one from the Materials Project"}, "ground_state": {"method": "r²SCAN", "program": "dft", "energy_above_hull_meV_per_atom": 23, "band_gap_eV": 0.64, "band_gap_with_spin_orbit_eV": 0.65, "magnetic_order": "none"}, "notes_on_the_results": {"notes": ["The remaining notes are on the crystal's structure and ground state.", "Learned potentials relaxed some other structures of this formula and put them higher, and DFT didn't calculate them, so one may still be lower."]}, "run_times": {"this_property": ["HSE06 single point with band energies, 2 runs (8 atoms): 8 s (48 k-points, bands at 2 k-points) and 33 s (150 k-points, bands at 8 k-points) on 16 vCPUs.", "HSE06+SOC single point with band energies (8 atoms, 48 k-points, bands at 2 k-points): 67 s on 16 vCPUs (AMD EPYC).", "Together these used 29 vCPU-minutes."]}}